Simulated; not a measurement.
{"formula": "V5W5Mo2", "space_group": "C2/m", "property": "Bader charges", "method": {"name": "r²SCAN, with Bader's analysis of the density", "program": "our DFT code", "known_error": "In our tests on over 100 crystals, our DFT code's and VASP's mean charges of an element differed by 0.01 e in the median, and by about 0.3 e at most, in perchlorates, where our DFT code's match a calculation with all the electrons."}, "notes": ["Sites are numbered by element in the order of the structure's list, and are given only where an element's atoms differ by 0.05 e or more.", "A Bader charge is not an oxidation state: in a salt it's usually smaller, and in an alloy it also counts how the atoms share the space.", "Our own script averages the atoms' charges, and gives any maximum of the density on a bond between two like atoms of a non-metal or metalloid to those atoms.", "Electrons between the atoms, as in an electride, count as an atom's unless the density has a maximum there.", "The values leave out spin–orbit coupling."], "structure": {"cell": {"a": 9.272, "b": 4.355, "c": 9.295, "beta": 109.64}, "sites": [["V", "2a", 0, 0, 0], ["V", "4i", 0.1665, 0, 0.5002], ["V", "4i", 0.2525, 0, 0.2534], ["W", "2d", 0, 0.5, 0.5], ["W", "4i", 0.3328, 0, 0.9981], ["W", "4i", 0.4142, 0, 0.7474], ["Mo", "4i", 0.0817, 0, 0.7482]], "relaxed_in": "r²SCAN", "starting_structure": "a calculated one from the Alexandria database"}, "values": {"mean_charges_e": {"V": 0.7, "W": -0.6, "Mo": -0.25}, "charges_of_unlike_sites_e": {"V1": 0.77, "V2": 0.65, "V3": 0.7, "W1": -0.82, "W2": -0.45, "W3": -0.63}, "mean_basin_volumes_Å3": {"V": 10.8, "W": 18.1, "Mo": 16.2}}, "ground_state": {"method": "r²SCAN", "program": "our DFT code", "energy_above_hull_meV_per_atom": 10, "magnetic_order": "none"}, "run_times": {"this_property": ["Our DFT code, r²SCAN single point with Bader charges (12 atoms, 540 k-points): 25 s on 16 vCPUs (AMD EPYC)."]}}